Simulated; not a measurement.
{"formula": "Zn5Te4S", "space_group": "Imm2", "property": "point defect", "of": {"defect": "S vacancy"}, "method": {"name": "DD-RSH-CAM supercell at one k-point, with the atoms held where r²SCAN+rVV10 left them after a search in PBEsol, and corrected for its size", "program": "VASP 6.6.1, with our DFT code for the band gap and the permittivities, and pydefect 0.10.1 for the correction", "known_error": "Seven anion vacancies' levels were 0.2 eV from measured ones on average."}, "notes": ["Charges from +2 to 0 were calculated, in a supercell of 50 atoms whose images lie 10.3 Å apart. There, at one mean-value k-point, away from Γ, VASP relaxed seven defect structures with PBEsol, and then, with r²SCAN+rVV10, the best at each charge that the defect held. A relaxation stops, often at its first step in the second functional, once it is predicted to gain under 4 meV more in the first or 8 meV in the second, and that gain is counted. One that runs out of steps may have up to 50 meV left. The size correction (after Kumagai and Oba) uses a static permittivity of 10.1 to 10.5 by axis.", "The remaining notes are on the crystal's structure and ground state.", "The gap in r²SCAN+rVV10 is typically 20 to 30% too narrow, by our tests.", "With spin–orbit coupling a gap in r²SCAN+rVV10 is usually too narrow, so it needn't be nearer the real one than the gap without."], "caution": "Some of these results are doubtful; see the notes after them.", "structure": {"cell": {"a": 4.204, "b": 21.059, "c": 5.909}, "sites": [["Zn", "2a", 0, 0, 0], ["Zn", "4d", 0, 0.2007, 0.0522], ["Zn", "4d", 0, 0.4113, 0.0535], ["Te", "4d", 0, 0.0953, 0.2894], ["Te", "4d", 0, 0.3048, 0.2916], ["S", "2b", 0, 0.5, 0.2928]], "relaxed_in": "r²SCAN+rVV10", "starting_structure": "a calculated one, made by putting other elements into a structure from the Materials Project or the Crystallography Open Database and relaxing it with the learned potential PET-OMat"}, "values": {"host_band_gap_eV": 2.36, "stable_charges": null, "transition_levels": [{"charges": "+2/0", "above_valence_band_eV": 0.77, "below_conduction_band_eV": 1.59}]}, "ground_state": {"method": "r²SCAN+rVV10", "program": "our DFT code", "energy_above_hull_meV_per_atom": 30, "magnetic_order": "none"}, "notes_on_the_results": {"notes": ["VASP then ran DD-RSH-CAM on three of the defect's structures and on the perfect cell, with the atoms held. Those are the states that were stable in r²SCAN or might become so, and the hybrid hasn't tested any other charge. The valence-band top is the perfect cell's highest level, moved by r²SCAN's step from its k-point to the true top, and the gap of 2.4 eV is DD-RSH-CAM's by our DFT code. These values leave out spin–orbit coupling, which narrows the ground state's gap by 0.16 eV. DD-RSH-CAM's share of exact exchange falls from 100% at short range to 13% at long range, which is the inverse of the crystal's electronic permittivity, and is half way between at 0.4 Å.", "The study in r²SCAN has these doubts. A separate search, for the crystal's doping limits, found this defect lower, with a formation energy at the valence-band top of 3.14 eV at a charge of −1, 4.37 eV at −2 and 7.00 eV at −3. So which charges are stable isn't settled, nor is any level or energy that this undercuts. With the Fermi level at the conduction-band bottom, Te on S's site and a distant vacancy of Te together cost 0.9 eV less, so there this vacancy may turn into such a pair. The hybrid ran only on its structures, so a level beside a charge of −1, −2 and −3 isn't settled here either.", "As the Fermi level rises through the gap, the defect's charge seems to go from +2 to 0. (+2/0) lies 0.77 eV above the valence-band top and 1.59 eV below the conduction-band bottom. It takes more than one electron at once (negative U), and there the charge +1 lies 0.39 eV higher. No negative state was found to be stable in the gap.", "Counting from the valence-band top, the study from r²SCAN+rVV10's energies, in HSE06's gap of 2.0 eV, has (+2/0) at 0.57 eV. That puts (+2/0) 1.40 eV below HSE06's conduction-band bottom.", "At a charge of +2, its 4 nearest Zn (at first 2.34 to 2.43 Å away) move about 0.8 Å outwards. At a charge of 0, its 4 nearest Zn (at first 2.34 to 2.43 Å away) move by up to 0.6 Å outwards and 0.6 Å inwards.", "No run was made at a negative charge, since the search stops where PBEsol shows no level of the defect's own for more electrons, so such a state isn't ruled out."]}, "run_times": {"this_property": ["Our DFT code, r²SCAN DFPT permittivity and Born charges with their ground state (10 atoms, 96 k-points, 432-point k-mesh for the density and further k-points of its own for the field's response): 1.8 min on 16 vCPUs (AMD EPYC).", "Our DFT code, RPA@r²SCAN dielectric matrix at one q-point with its ground state (10 atoms, 9 k-points, 1,091 empty bands, 150 eV screening cutoff): 64 s on 16 vCPUs (AMD EPYC).", "Our DFT code, DD-RSH-CAM single point (10 atoms, 64 k-points): 2.1 min on 16 vCPUs (AMD EPYC).", "Our DFT code, DD-RSH-CAM's screened stand-in single point with band energies (10 atoms, 64 k-points, bands at 1 k-point): 2.7 min on 16 vCPUs (AMD EPYC).", "Our DFT code, r²SCAN single point, 2 runs (10 atoms): 11 s (40 k-points) and 23 s (200 k-points) on 4 vCPUs (AMD EPYC).", "Our DFT code, r²SCAN single point with band energies, 3 runs (10 atoms): from 10 s (40 k-points, bands at 8 k-points) to 23 s (40 k-points, bands at 60 k-points) on 4 vCPUs, summing to 46 s.", "Our DFT code, HSE06 single point with band energies (10 atoms, 48 k-points, bands at 1 k-point): 91 s on 16 vCPUs (AMD EPYC).", "Our DFT code, r²SCAN DFPT Γ-point phonons, permittivity and Born charges with their ground state (10 atoms, 64 k-points, 432-point k-mesh for the density and further k-points of its own for the field's response): 7.2 min on 4 vCPUs (Intel Xeon Platinum 8488C).", "pydefect, finite-size charge corrections, 8 runs: 2 to 4 s each on 4 vCPUs, summing to 19 s.", "Its runs, timed or not, include those on the perfect crystal, and the semilocal search for the defect's structures."]}}